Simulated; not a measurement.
{"step": "Br2* → 2 Br*", "face": "γ-TiAl(110)", "about": "Part of a network of reactions for the thermal atomic layer deposition of TiAl on itself. The slab was cut from the crystal at rev-vdW-DF2's lattice (a = 2.808, c = 4.064 Å), and is 8.4 Å thick, with its lowest 57% of atoms held and Al outermost. Its indices are those of the usual four-atom cell, whose a is √2 times that one. In rev-vdW-DF2 it had the lowest surface energy, by only 1 to 3%, of 8 endings of 5 low-index faces that aren't polar, each in its smallest cell, at chemical potentials midway between those of the film's equilibria with its two neighbouring solids. In rev-vdW-DF2's tests of this slab with Cl, CO and an adatom, a finer k-mesh than the energies' moved an energy of adsorption by up to 0.02 eV (1.3%), a wider cell (where the site was the same) by 0.02 eV (1.4%), and more held layers by 0.09 eV (6.0%), where the percentages are of those energies' mean size. The film is taken to be this form of the crystal, though it may grow in another, or be amorphous. The clean slab has no moment in rev-vdW-DF2, but r²SCAN+rVV10 has a magnetic state that is 5 meV an atom lower, which isn't used.", "method": "Plane-wave PAW DFT in our DFT code. rev-vdW-DF2 made the structures and vibrations, from starts that learned potentials proposed, and r²SCAN+rVV10, optB88-vdW and RPBE are single points on those structures. optB88-vdW is close kin to rev-vdW-DF2, so their agreement shows little, and RPBE has no dispersion, so it binds large fragments too weakly. A star marks what is adsorbed. Each fragment is alone in its cell on a clean face, where a film that grows is crowded and rough. Energies are electronic, with no zero-point energy unless they say so. The slab is Al48Ti36, with its lowest 48 atoms held, in a cell of 1.37 nm² by 27.5 Å, with a dipole correction. Its k-mesh is 2×2 shifted for structures and 3×3 for energies, which are extrapolated from a Gaussian smearing of 0.2 eV. Each energy had a search for lower electronic states. rev-vdW-DF2's also tested for a magnet, and the other methods have spin only where it found one. Wavenumbers are with the slab held still, so by the reduced mass the stretch of a bond to one of its atoms is too low, by up to about half where that atom is much the lighter. Reactants and products are each at their lowest found, and apart, from runs that aren't among those timed here. Free molecules and solids were relaxed in rev-vdW-DF2 too, in cells and meshes of their own, and each method has one cutoff for them and the slab. Atoms count as bonded within 1.22 times the sum of their covalent radii plus 0.1 Å, and hollows of different stacking aren't told apart.", "search": "The learned potential PET-MAD began 18 scans and 40 guesses with the bonds half made, and refined the lowest, which it also tried at 24 other places. Another learned potential climbed from 32 copies of the lowest tops. DFT tried 2 of the lowest paths, and a lower one may exist. Moves between sites and conformers are taken to be faster than the step. One calculator jumped between all these structures, which is the likely cause of any warning on its trajectory's energy.", "known_errors": ["Against 15 barriers of small molecules on Ru, Rh, Ir and NiAl, derived from measurements (three are those of functionals that match molecular beams, one of them RPBE), the mean absolute error was 0.41 eV (46% of the mean size) in rev-vdW-DF2, 0.50 (55%) in r²SCAN+rVV10, 0.35 (39%) in optB88-vdW and 0.16 (18%) in RPBE. On average rev-vdW-DF2 put the 7 from the gas 0.56 eV (77%) too low, the 5 splittings on the surface 0.29 eV (31%) too low and the 3 recombinations 0.28 eV (22%) too high. In rev-vdW-DF2, 29 differences between them of over 0.2 eV (0.87 on average) were 58% off, and 86% had the right sign. So rev-vdW-DF2 missed our pass mark (0.2 eV and 25%, with differences under 50% off and 85% right in sign). RPBE met it. Trends between faces are barely tested. No measured case had a halogen, a precursor or a large ligand, or was on Mo or a silicide.", "A random 162 steps were searched again on PET-MAD alone, about three times as hard and from another seed. In rev-vdW-DF2 its top was over 0.1 eV lower (about 14% of a typical barrier) in 24, and that much higher in 11. Only 10 of the lower ones were converged saddles that lead to the products, and those were at most 0.5 eV lower.", "As a test of the program alone, VASP made r²SCAN+rVV10 single points on the same structures for 1099 steps of smaller fragments without spin. Its barriers differed from our DFT code's by a mean 0.004 eV (0.6% of their mean size), and by at most 0.03."], "outcome": "On the lowest proposed path DFT found no saddle, and its start relaxed straight to the products. The top is no stationary point: DFT relaxed it with its reacting coordinates held where PET-MAD's path was highest, and with springs on any other bond within the adsorbate that was about to part. Its distances from the slab were held too, as a first relaxation slid away from that point or was otherwise unsound.", "top_above_the_free_molecule_eV": {"rev-vdW-DF2": -1.59, "r²SCAN+rVV10": -1.63, "optB88-vdW": -1.66, "RPBE": -1.18, "range": "0.48 eV, 32% of their mean size (0.07 eV without RPBE)", "signs": "agree"}, "rates": {"about": "By transition-state theory, at kT/h over the highest in free energy of the top and the two sides, with no tunnelling, diffusion or count of equivalent paths. Where two fragments meet, a constant is per site, and is to be multiplied by both coverages. The adsorbate's atoms vibrate harmonically on a rigid slab, with imaginary modes and those under 50 cm⁻¹ raised to that, which understates the entropy of what is loosely bound.", "°C": [200, 300, 400], "backward": {"rev-vdW-DF2_zero_point_change_to_the_top_eV": 0.0, "rev-vdW-DF2_prefactor_over_the_top_at_300_°C_per_s": "1.5e+12", "log10_rate_constant_per_s": {"rev-vdW-DF2": [-10.9, -6.9, -4.0], "r²SCAN+rVV10": [-12.8, -8.5, -5.4], "optB88-vdW": [-10.9, -6.9, -4.1], "RPBE": [-9.6, -5.8, -3.1], "range": [3.2, 2.7, 2.3], "range_without_RPBE": [1.9, 1.6, 1.4]}}}, "in_rev-vdW-DF2": {"apart": {"Br*": "Br to 2 Al"}, "along_the_path": {"top": {"eV_against_the_top_on_the_structures_mesh": 0.0, "parting_Br1–Br2_Å": 2.88, "bonded": "Br to 2 Al"}, "after": {"eV_against_the_top_on_the_structures_mesh": -2.18, "parting_Br1–Br2_Å": 4.95, "bonded": "Br to 2 Al (×2)"}}, "at_the_top": {"bonds_to_the_slab_Å": {"Br2–Al(s)": [2.48, 2.49]}, "bader_charge_e": -1.19, "bader_charges_e": {"Br1": -0.45, "Br2": -0.74}, "work_function_eV": {"clean": 4.29, "with_it": 5.91}, "largest_move_of_a_slab_atom_Å": 0.13, "wavenumbers_cm-1": "1i 6 39 77 106 156", "structure_Å": "Br1 0.00 0.00 4.70; Br2 0.28 0.38 1.86; Al(s) 1.03 -1.12 0.03; Al(s) 1.03 1.90 0.03"}}, "notes": ["Br2* has no energy, as it relaxed to 2 Br*.", "No barrier was sought between the gas and its adsorbed state."], "run_times": ["a search for a fragment's poses with the learned potential PET-MAD (86 atoms): 200 s on 16 vCPUs (AMD EPYC).", "a search for a step's saddles with the learned potential PET-MAD (86 atoms): 1,995 s on 16 vCPUs (Intel Xeon).", "rev-vdW-DF2 search for a saddle and its ends in our DFT code, with the learned potential PET-MAD choosing the steps, 2 runs (86 atoms): 755 to 4,038 s each on 16 vCPUs (AMD EPYC, Intel Xeon).", "rev-vdW-DF2 relaxation of a slab in our DFT code (84 atoms): 24 s on 16 vCPUs (AMD EPYC).", "rev-vdW-DF2 single point on a slab in our DFT code, with a search for lower electronic states, 3 runs (84 to 86 atoms): 22 to 437 s each on 16 vCPUs (AMD EPYC, Intel Xeon).", "r²SCAN+rVV10 single point on a slab in our DFT code, with a search for lower electronic states, 2 runs (84 to 86 atoms): 122 to 199 s each on 16 vCPUs (AMD EPYC, Intel Xeon).", "optB88-vdW single point on a slab in our DFT code, with a search for lower electronic states, 2 runs (84 to 86 atoms): 37 to 76 s each on 16 vCPUs (AMD EPYC, Intel Xeon).", "RPBE single point on a slab in our DFT code, with a search for lower electronic states, 2 runs (84 to 86 atoms): 27 to 33 s each on 16 vCPUs (AMD EPYC).", "searches for saddles and their ends with a learned potential, and not DFT (86 atoms): 55 s on one shared H100.", "rev-vdW-DF2 relaxation of a held top in our DFT code, with the learned potential PET-MAD choosing the steps, 2 runs (86 atoms): 80 to 245 s each on 16 vCPUs (AMD EPYC, Intel Xeon).", "rev-vdW-DF2 force constants of an adsorbate by finite differences in our DFT code (86 atoms): 240 s on 16 vCPUs (Intel Xeon)."]}